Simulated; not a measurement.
{"formula": "RbAgCdBr4", "space_group": "P2_1/m", "property": "relaxed structure and formation energy", "method": {"name": "r²SCAN+rVV10", "program": "dft"}, "notes": ["The hull is built from a list of measured and predicted phases of these elements, in the same method. Most of those were relaxed by a learned potential and then loosely by DFT, which in a few left the potential's cell as it was.", "In our tests the cohesive energies of 22 transition metals missed by 0.4 eV per atom on average, and a compound carries its elements' errors in proportion.", "A label such as Br1 counts that element's sites, in the structure's order.", "The formation energy is relative to bcc Rb, fcc Ag, hcp Cd and solid Br₂.", "Our list of phases has no other structure of this formula, so none was compared.", "r²SCAN+rVV10 puts Cu's and Ag's filled d levels too high, so such a compound's gap is typically 1 to 2 eV too narrow, and can close."], "structure": {"cell": {"a": 6.807, "b": 7.443, "c": 8.947, "beta": 102.83}, "sites": [["Rb", "2e", 0.2139, 0.25, 0.0508], ["Ag", "2e", 0.296, 0.25, 0.6357], ["Cd", "2e", 0.7973, 0.25, 0.641], ["Br", "2e", 0.4921, 0.25, 0.4121], ["Br", "2e", 0.6351, 0.25, 0.8896], ["Br", "4f", 0.058, -0.0114, 0.7179]], "relaxed_in": "r²SCAN+rVV10", "before_relaxation": {"source": "a calculated one from the Alexandria database", "space_group": "P2_1/m", "cell": {"a": 7.063, "b": 7.899, "c": 9.251, "beta": 102.65}, "sites": [["Rb", "2e", 0.2258, 0.25, 0.0677], ["Ag", "2e", 0.2946, 0.25, 0.6572], ["Cd", "2e", 0.7949, 0.25, 0.6605], ["Br", "2e", 0.4927, 0.25, 0.4403], ["Br", "2e", 0.628, 0.25, 0.8973], ["Br", "4f", 0.0522, 0.0012, 0.7252]]}}, "values": {"formation_energy_eV_per_atom": -1.097, "energy_above_hull_meV_per_atom": 72, "cohesive_energy_eV_per_atom": 2.71, "band_gap_eV": 2.73, "gap_is_direct": false, "least_direct_gap_eV": 2.77, "density_g_per_cm3": 4.7, "volume_Å3_per_atom": 31.57, "magnetic_order": "none", "dimensions_of_bonding": 3, "is_polar": false, "nearest_neighbours_Å": {"Cd–Br": 2.57, "Ag–Br": 2.64, "Rb–Br": 3.36}, "neighbours": {"Rb": "9 Br at 3.36 to 3.88 Å and 1 Ag at 3.88 Å", "Ag": "4 Br (1 at 2.64, 2 at 2.73 and 1 at 2.86 Å) [AgBr₄, with angles of 91, 98, 102 and 129°]", "Cd": "4 Br (1 at 2.57, 2 at 2.62 and 1 at 2.69 Å) [CdBr₄, with angles of 96, 99, 105 and 126°]", "Br1": "1 Cd at 2.57 Å, 1 Ag at 2.64 Å (Cd–Br–Ag 81°) and 1 Rb at 3.36 Å", "Br2": "1 Cd at 2.69 Å, 1 Ag at 2.86 Å (Cd–Br–Ag 76°) and 4 Rb (1 at 3.48, 2 at 3.87 and 1 at 3.88 Å)", "Br3": "1 Cd at 2.62 Å, 1 Ag at 2.73 Å (Cd–Br–Ag 79°) and 2 Rb at 3.52 and 3.54 Å"}, "shortest_distances_of_other_pairs_Å": {"Ag–Cd": 3.4}, "lowest_mixture_of_other_formulas": [{"formula": "RbCdBr3", "space_group": "Pnma", "share_of_atoms": 0.714, "formation_energy_eV_per_atom": -1.463, "structure_is_from": "the Materials Project"}, {"formula": "AgBr", "space_group": "Fm-3m", "share_of_atoms": 0.286, "formation_energy_eV_per_atom": -0.436, "structure_is_from": "the Materials Project"}], "energy_above_that_mixture_meV_per_atom": 72}, "notes_on_the_results": {"notes": ["DFT reaches this structure both by itself and after a learned potential has taken the relaxation's first steps. No distortion of lower symmetry was looked for, except any that an order of spins or orbitals brings, so the crystal may be unstable against one.", "Through its 4 Br, Ag shares edges with 2 Cd. Through its 4 Br, Cd shares edges with 2 Ag. That count leaves out Rb.", "No moments survive from a start with parallel spins.", "The band gap is indirect, from a point near k = (0.2, 0, −0.42) to Γ. The least direct gap lies at Γ. Here k is in the reciprocal axes of the conventional cell."], "on_the_method": {"known_error": "On compounds with a large volume per atom in our tests, it missed measured formation enthalpies by 0.06 eV per atom and volumes by 1.7% on average. Its competing phases and elements may have used any of our builds. Put on one zero, their energies agreed within 0.13 meV per atom in nine of ten, but about one magnetic run in fifty ended in another state."}}, "run_times": {"relaxation_and_ground_state": ["The learned potential PET-MAD, first guess at the structure, which DFT may not use (14 atoms): 10 s on 4 vCPUs (Intel Xeon).", "r²SCAN+rVV10 single point (14 atoms, 24 k-points, spin-polarised): 25 s on 4 vCPUs (Intel Xeon).", "r²SCAN+rVV10 single point, 2 runs (14 atoms): 9 s (90 k-points) and 10 s (24 k-points, spin-polarised) on 16 vCPUs (Intel Xeon).", "r²SCAN+rVV10 relaxation, 2 runs (14 atoms, 8 steps): 21 s (24 k-points) and 39 s (18 k-points) on 16 vCPUs (Intel Xeon).", "r²SCAN+rVV10 single point with band energies, 2 runs (14 atoms, 24 k-points): 7 s (bands at 16 k-points) and 19 s (bands at 76 k-points) on 16 vCPUs (Intel Xeon).", "Together these used 30 vCPU-minutes."]}}